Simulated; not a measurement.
{"material": "LaScO₃/BaTiO₃ on GdScO₃(001)", "family": "junctions of perovskite oxides", "design": {"substrate": "GdScO3", "face": "001", "first": "LaScO3", "second": "BaTiO3"}, "junction": "LaScO₃/BaTiO₃ on GdScO₃(001)", "structure": "perovskite", "substrate": "GdScO₃", "face": "(001)", "method": {"program": "dft", "version": "0.2.0 for most permittivities and relaxations of superlattices", "settings": "PAW at 520 eV. Each layer is relaxed in r²SCAN as a strained bulk crystal. Its band edges are those of a dielectric-dependent hybrid, which is PBE0 with its share of exact exchange set once to the inverse of the layer's electronic permittivity in r²SCAN. r²SCAN adds the shifts from a finer k-mesh and from spin–orbit coupling. The potentials at the atoms of an r²SCAN superlattice line up the two layers, whose middles are held while the interfaces relax, and the barriers are the mean of its two interfaces'."}, "check_against_measurements": {"summary": "The barrier for holes was compared with five measured junctions (Schafranek et al., 2011; Treske et al., 2015; Baniecki et al., 2017; Kim et al., 2019; Hoffmann et al., 2026), which are too few for a verdict. Two of the five are photoemission values that their authors think 0.3 and 0.4 eV too small, and two more junctions were left out since laboratories disagree. Its mean error was 0.58 eV in a value, more than the measured values' mean size of 0.34 eV, and 0.43 eV in a change between two junctions, which beats predicting no change (0.73 eV) only through one of the five. Two barriers calculated as 1.1 eV were measured as 0.16 and 0.30 eV, and one calculated as −0.54 eV as 0.15 eV. HSE06, which hadn't been chosen beforehand, did better on the same five, with 0.37 eV in a value and 0.16 eV in a change. The barrier for electrons did worse than predicting no change, with a mean error of 1.2 eV on six junctions, whose values were derived from valence offsets and gaps, or from tunnelling fits that their authors call underestimates (Kim et al., 2017 and 2019; Cho et al., 2021). Alloys and the gaps are unchecked.", "properties": {"barrier for holes": {"bar": "missed, with too few cases, an error in a change of 0.43 eV, against a bar of 0.35 and 0.73 for predicting no change, and an error in a value of 0.58 eV, against a bar of 0.17", "least_change_taken_as_resolved": "0.75 eV"}}, "failed": {"barrier for electrons": "an error in a change of 0.83 eV, against a bar of 0.13 and 0.27 for predicting no change"}}, "warnings": "An alloy is one small ordered cell, the interfaces are undoped, and the atoms don't vibrate. Whether a layer could be grown, or would relax its strain, separate or take another structure, is untested. Each bulk layer keeps a centre of inversion, so a ferroelectric is calculated unpolarised. The superlattice's free planes can polarise. In five junctions with a titanate, barring their moves in the plane changed the r²SCAN line-up by up to 0.05 eV. Relaxed in the DFT code's r²SCAN, eleven alloys' lattice constants lay from 0.1% below to 0.8% above the interpolated ones, so an alloy's strains can be out by that much. Two B cations in equal amounts are in rock-salt order, whose gap may be far from a random alloy's. The layers share an AO plane at one interface and a BO₂ plane at the other, and the barriers are the mean of the two. Those planes leave no charge even where the cations' valences differ, so any electron gas is left out.", "definitions": "The barrier for electrons is the second layer's conduction edge less the first's, and that for holes is the first's valence edge less the second's. Of the four methods, the last is the result, and the only one that the check against measurements speaks of. The substrate only sets the lattice in the plane. Strain is positive under tension, against a lattice that in an alloy is interpolated linearly between calculated ones.", "barriers_from_the_first_layer_into_the_second_eV": {"r²SCAN": {"electrons": -2.438, "holes": 0.114}, "HSE06": {"electrons": -2.72, "holes": 0.122}, "dielectric-dependent hybrid": {"electrons": -2.841, "holes": -0.157}, "that hybrid with spin–orbit coupling": {"electrons": -2.858, "holes": -0.152}}, "calculated_alignment": "straddling (type I)", "layers": [{"material": "LaScO₃", "is_an_ordered_model_of_an_alloy": false, "strains_along_the_cell_vectors_in_the_plane_percent": [-2.3, -2.3], "principal_strains_in_the_plane_percent": [-2.3, -2.3], "strain_along_the_growth_percent": 1.93, "mean_bonds_A": {"Sc–O": 2.084}, "mean_B_O_B_angles_degrees": {"in the plane": 148.1, "across the plane": 150.8}, "electronic_permittivity_r2scan": 4.65, "share_of_exact_exchange": 0.215, "orbitals_of_the_edges_r2scan": {"valence": {"O 2p": 0.959, "Sc 3p": 0.005, "La 5p": 0.011, "La 5d": 0.019, "La 4f": 0.006}, "conduction": {"O 2p": 0.027, "Sc 3d": 0.633, "La 5d": 0.114, "La 4f": 0.225}}, "gap_eV": {"r²SCAN": 4.492, "HSE06": 5.822, "dielectric-dependent hybrid": 6.209, "that hybrid with spin–orbit coupling": 6.209}, "structure_before_relaxing_A": {"symbols": ["O", "O", "O", "O", "O", "O", "O", "O", "O", "O", "O", "O", "Sc", "Sc", "Sc", "Sc", "La", "La", "La", "La"], "cell": [[5.601, 0.0, 0.0], [0.0, 5.601, 0.0], [0.0, 0.0, 8.221101]], "positions": [[1.260225, 1.540275, -0.205545], [4.060725, 1.260225, 0.205545], [1.540275, 4.340775, -0.205545], [4.340775, 4.060725, 0.205545], [0.280026, 0.0, 2.055275], [2.520474, 2.8005, 2.055275], [1.260225, 1.540275, 4.316096], [4.060725, 1.260225, 3.905006], [1.540275, 4.340775, 4.316096], [4.340775, 4.060725, 3.905006], [-0.280026, 0.0, 6.165826], [3.080526, 2.8005, 6.165826], [0.0, 0.0, 0.0], [2.8005, 2.8005, 0.0], [0.0, 0.0, 4.110551], [2.8005, 2.8005, 4.110551], [2.8005, 0.0, 2.055275], [0.0, 2.8005, 2.055275], [2.8005, 0.0, 6.165826], [0.0, 2.8005, 6.165826]]}, "structure_after_relaxing_A": {"symbols": ["O", "O", "O", "O", "O", "O", "O", "O", "O", "O", "O", "O", "Sc", "Sc", "Sc", "Sc", "La", "La", "La", "La"], "cell": [[5.601, 0.0, 0.0], [0.0, 5.601, 0.0], [0.0, 0.0, 8.263131]], "positions": [[1.138598, 1.664897, 7.837797], [3.939098, 1.135603, 0.425334], [1.661902, 4.465397, 7.837797], [4.462402, 3.936103, 0.425334], [0.519027, 0.13991, 2.065783], [2.281473, 2.94041, 2.065783], [1.138598, 1.664897, 4.5569], [3.939098, 1.135603, 3.706231], [1.661902, 4.465397, 4.5569], [4.462402, 3.936103, 3.706231], [5.081973, -0.13991, 6.197349], [3.319527, 2.66059, 6.197349], [0.0, -0.0, 0.0], [2.8005, 2.8005, 0.0], [0.0, -0.0, 4.131566], [2.8005, 2.8005, 4.131566], [2.861946, -0.211623, 2.065783], [-0.061446, 2.588877, 2.065783], [2.739054, 0.211623, 6.197349], [0.061446, 3.012123, 6.197349]]}}, {"material": "BaTiO₃", "is_an_ordered_model_of_an_alloy": false, "strains_along_the_cell_vectors_in_the_plane_percent": [-0.85, -0.85], "principal_strains_in_the_plane_percent": [-0.85, -0.85], "strain_along_the_growth_percent": 0.62, "mean_bonds_A": {"Ti–O": 1.99}, "mean_B_O_B_angles_degrees": {"in the plane": 180.0, "across the plane": 180.0}, "electronic_permittivity_r2scan": 6.03, "share_of_exact_exchange": 0.166, "orbitals_of_the_edges_r2scan": {"valence": {"O 2p": 1.0}, "conduction": {"Ti 3d": 1.0}}, "gap_eV": {"r²SCAN": 2.168, "HSE06": 3.224, "dielectric-dependent hybrid": 3.211, "that hybrid with spin–orbit coupling": 3.199}, "structure_before_relaxing_A": {"symbols": ["O", "O", "O", "O", "O", "O", "O", "O", "O", "O", "O", "O", "Ti", "Ti", "Ti", "Ti", "Ba", "Ba", "Ba", "Ba"], "cell": [[5.601, 0.0, 0.0], [0.0, 5.601, 0.0], [0.0, 0.0, 8.029004]], "positions": [[1.260225, 1.540275, -0.200748], [4.060725, 1.260225, 0.200748], [1.540275, 4.340775, -0.200748], [4.340775, 4.060725, 0.200748], [0.280019, 0.0, 2.007251], [2.520481, 2.8005, 2.007251], [1.260225, 1.540275, 4.215249], [4.060725, 1.260225, 3.813754], [1.540275, 4.340775, 4.215249], [4.340775, 4.060725, 3.813754], [-0.280019, 0.0, 6.021753], [3.080519, 2.8005, 6.021753], [0.0, 0.0, 0.0], [2.8005, 2.8005, 0.0], [0.0, 0.0, 4.014502], [2.8005, 2.8005, 4.014502], [2.8005, 0.0, 2.007251], [0.0, 2.8005, 2.007251], [2.8005, 0.0, 6.021753], [0.0, 2.8005, 6.021753]]}, "structure_after_relaxing_A": {"symbols": ["O", "O", "O", "O", "O", "O", "O", "O", "O", "O", "O", "O", "Ti", "Ti", "Ti", "Ti", "Ba", "Ba", "Ba", "Ba"], "cell": [[5.601, 0.0, 0.0], [0.0, 5.601, 0.0], [0.0, 0.0, 8.037874]], "positions": [[1.400261, 1.400269, 8.037843], [4.200761, 1.400231, 3.1e-05], [1.400239, 4.200769, 8.037843], [4.200739, 4.200731, 3.1e-05], [1e-06, 5.3e-05, 2.009469], [2.800499, 2.800553, 2.009469], [1.400261, 1.400269, 4.018968], [4.200761, 1.400231, 4.018906], [1.400239, 4.200769, 4.018968], [4.200739, 4.200731, 4.018906], [5.600999, -5.3e-05, 6.028406], [2.800501, 2.800447, 6.028406], [0.0, 0.0, 0.0], [2.8005, 2.8005, 0.0], [0.0, 0.0, 4.018937], [2.8005, 2.8005, 4.018937], [2.800479, 2.8e-05, 2.009469], [2.1e-05, 2.800528, 2.009469], [2.800521, -2.8e-05, 6.028406], [-2.1e-05, 2.800472, 6.028406]]}}], "superlattice": {"thicknesses_A": {"BaTiO₃": 22.1, "LaScO₃": 26.9}, "atoms_held": [1, 3, 6, 8, 11, 14, 17, 20, 23, 26, 29, 31, 34, 36, 39, 42, 45, 48, 51, 53, 56, 59, 63, 66, 70, 73, 76, 79, 82, 85, 89, 92, 95, 98, 102, 105, 108, 111, 115, 118], "structure_before_relaxing_A": {"symbols": ["O", "O", "O", "O", "O", "O", "O", "O", "O", "O", "O", "O", "O", "O", "O", "O", "O", "O", "O", "O", "O", "O", "O", "O", "O", "O", "O", "O", "O", "O", "O", "O", "O", "Ti", "Ti", "Ti", "Ti", "Ti", "Ti", "Ti", "Ti", "Ti", "Ti", "Ti", "Ba", "Ba", "Ba", "Ba", "Ba", "Ba", "Ba", "Ba", "Ba", "Ba", "Ba", "O", "O", "O", "O", "O", "O", "O", "O", "O", "O", "O", "O", "O", "O", "O", "O", "O", "O", "O", "O", "O", "O", "O", "O", "O", "O", "O", "O", "O", "O", "O", "O", "O", "O", "O", "O", "O", "O", "O", "Sc", "Sc", "Sc", "Sc", "Sc", "Sc", "Sc", "Sc", "Sc", "Sc", "Sc", "Sc", "Sc", "La", "La", "La", "La", "La", "La", "La", "La", "La", "La", "La", "La", "La"], "cell": [[5.601, 0.0, 0.0], [0.0, 5.601, 0.0], [0.0, 0.0, 48.959329]], "positions": [[1.400261, 1.400269, 48.959298], [1.400261, 1.400269, 8.037843], [1.400261, 1.400269, 16.075717], [4.200761, 1.400231, 8.037905], [4.200761, 1.400231, 16.075779], [1.400239, 4.200769, 48.959298], [1.400239, 4.200769, 8.037843], [1.400239, 4.200769, 16.075717], [4.200739, 4.200731, 8.037905], [4.200739, 4.200731, 16.075779], [1e-06, 5.3e-05, 2.009469], [1e-06, 5.3e-05, 10.047343], [1e-06, 5.3e-05, 18.085217], [2.800499, 2.800553, 2.009469], [2.800499, 2.800553, 10.047343], [2.800499, 2.800553, 18.085217], [1.400261, 1.400269, 4.018968], [1.400261, 1.400269, 12.056842], [1.400261, 1.400269, 20.094716], [4.200761, 1.400231, 4.018906], [4.200761, 1.400231, 12.05678], [4.200761, 1.400231, 20.094654], [1.400239, 4.200769, 4.018968], [1.400239, 4.200769, 12.056842], [1.400239, 4.200769, 20.094716], [4.200739, 4.200731, 4.018906], [4.200739, 4.200731, 12.05678], [4.200739, 4.200731, 20.094654], [5.600999, 5.600947, 6.028406], [5.600999, 5.600947, 14.06628], [2.800501, 2.800447, 6.028406], [2.800501, 2.800447, 14.06628], [2.800501, 2.800447, 22.104154], [0.0, -0.0, -0.0], [0.0, -0.0, 8.037874], [0.0, -0.0, 16.075748], [2.8005, 2.8005, 8.037874], [2.8005, 2.8005, 16.075748], [0.0, -0.0, 4.018937], [0.0, -0.0, 12.056811], [0.0, -0.0, 20.094685], [2.8005, 2.8005, 4.018937], [2.8005, 2.8005, 12.056811], [2.8005, 2.8005, 20.094685], [2.800479, 2.8e-05, 2.009469], [2.800479, 2.8e-05, 10.047343], [2.800479, 2.8e-05, 18.085217], [2.1e-05, 2.800528, 2.009469], [2.1e-05, 2.800528, 10.047343], [2.1e-05, 2.800528, 18.085217], [2.800521, 5.600972, 6.028406], [2.800521, 5.600972, 14.06628], [5.600979, 2.800472, 6.028406], [5.600979, 2.800472, 14.06628], [5.600979, 2.800472, 22.104154], [1.138598, 1.664897, 23.744602], [1.138598, 1.664897, 32.007733], [1.138598, 1.664897, 40.270864], [3.939098, 1.135603, 24.59527], [3.939098, 1.135603, 32.858401], [3.939098, 1.135603, 41.121532], [3.939098, 1.135603, 0.425334], [1.661902, 4.465397, 23.744602], [1.661902, 4.465397, 32.007733], [1.661902, 4.465397, 40.270864], [4.462402, 3.936103, 24.59527], [4.462402, 3.936103, 32.858401], [4.462402, 3.936103, 41.121532], [4.462402, 3.936103, 0.425334], [0.519027, 0.13991, 26.235719], [0.519027, 0.13991, 34.49885], [0.519027, 0.13991, 42.761981], [2.281473, 2.94041, 26.235719], [2.281473, 2.94041, 34.49885], [2.281473, 2.94041, 42.761981], [1.138598, 1.664897, 28.726836], [1.138598, 1.664897, 36.989967], [1.138598, 1.664897, 45.253098], [3.939098, 1.135603, 27.876167], [3.939098, 1.135603, 36.139298], [3.939098, 1.135603, 44.402429], [1.661902, 4.465397, 28.726836], [1.661902, 4.465397, 36.989967], [1.661902, 4.465397, 45.253098], [4.462402, 3.936103, 27.876167], [4.462402, 3.936103, 36.139298], [4.462402, 3.936103, 44.402429], [5.081973, 5.46109, 22.104154], [5.081973, 5.46109, 30.367285], [5.081973, 5.46109, 38.630416], [5.081973, 5.46109, 46.893547], [3.319527, 2.66059, 30.367285], [3.319527, 2.66059, 38.630416], [3.319527, 2.66059, 46.893547], [0.0, -0.0, 24.169936], [0.0, -0.0, 32.433067], [0.0, -0.0, 40.696198], [2.8005, 2.8005, 24.169936], [2.8005, 2.8005, 32.433067], [2.8005, 2.8005, 40.696198], [2.8005, 2.8005, -0.0], [0.0, -0.0, 28.301502], [0.0, -0.0, 36.564633], [0.0, -0.0, 44.827764], [2.8005, 2.8005, 28.301502], [2.8005, 2.8005, 36.564633], [2.8005, 2.8005, 44.827764], [2.861946, 5.389377, 26.235719], [2.861946, 5.389377, 34.49885], [2.861946, 5.389377, 42.761981], [5.539554, 2.588877, 26.235719], [5.539554, 2.588877, 34.49885], [5.539554, 2.588877, 42.761981], [2.739054, 0.211623, 22.104154], [2.739054, 0.211623, 30.367285], [2.739054, 0.211623, 38.630416], [2.739054, 0.211623, 46.893547], [0.061446, 3.012123, 30.367285], [0.061446, 3.012123, 38.630416], [0.061446, 3.012123, 46.893547]]}, "structure_after_relaxing_A": {"symbols": ["O", "O", "O", "O", "O", "O", "O", "O", "O", "O", "O", "O", "O", "O", "O", "O", "O", "O", "O", "O", "O", "O", "O", "O", "O", "O", "O", "O", "O", "O", "O", "O", "O", "Ti", "Ti", "Ti", "Ti", "Ti", "Ti", "Ti", "Ti", "Ti", "Ti", "Ti", "Ba", "Ba", "Ba", "Ba", "Ba", "Ba", "Ba", "Ba", "Ba", "Ba", "Ba", "O", "O", "O", "O", "O", "O", "O", "O", "O", "O", "O", "O", "O", "O", "O", "O", "O", "O", "O", "O", "O", "O", "O", "O", "O", "O", "O", "O", "O", "O", "O", "O", "O", "O", "O", "O", "O", "O", "O", "Sc", "Sc", "Sc", "Sc", "Sc", "Sc", "Sc", "Sc", "Sc", "Sc", "Sc", "Sc", "Sc", "La", "La", "La", "La", "La", "La", "La", "La", "La", "La", "La", "La", "La"], "cell": [[5.601, 0.0, 0.0], [0.0, 5.601, 0.0], [0.0, 0.0, 48.959329]], "positions": [[1.286615, 1.445095, 48.572153], [1.400261, 1.400269, 8.037843], [1.348451, 1.391983, 16.077038], [4.200761, 1.400231, 8.037905], [4.153196, 1.414851, 16.09374], [1.42877, 4.338782, 48.56929], [1.400239, 4.200769, 8.037843], [1.353302, 4.21213, 16.068683], [4.200739, 4.200731, 8.037905], [4.15197, 4.188748, 16.090003], [0.105678, 0.001469, 1.947892], [1e-06, 5.3e-05, 10.047343], [0.011095, -0.01788, 18.086015], [2.721906, 2.791361, 2.075339], [2.800499, 2.800553, 10.047343], [2.745106, 2.804047, 18.08859], [1.394441, 1.353451, 4.039054], [1.400261, 1.400269, 12.056842], [1.408672, 1.323205, 20.198843], [4.228077, 1.354113, 3.981188], [4.200761, 1.400231, 12.05678], [4.201274, 1.378004, 20.025108], [1.401077, 4.165485, 4.039508], [1.400239, 4.200769, 12.056842], [1.422992, 4.198572, 20.222599], [4.192271, 4.168974, 3.983171], [4.200739, 4.200731, 12.05678], [4.1457, 4.204996, 20.087197], [5.592633, 5.594715, 6.019141], [5.600999, 5.600947, 14.06628], [2.809848, 2.791912, 6.05049], [2.800501, 2.800447, 14.06628], [2.927124, 2.648934, 22.022363], [-0.059528, 0.031453, -0.048967], [0.0, 0.0, 8.037874], [0.074037, 0.005508, 16.081475], [2.8005, 2.8005, 8.037874], [2.867958, 2.808886, 16.07988], [0.013107, 0.07608, 4.029929], [0.0, 0.0, 12.056811], [-0.023322, 0.087546, 20.119873], [2.784126, 2.882007, 3.991519], [2.8005, 2.8005, 12.056811], [2.820577, 2.893382, 20.117971], [2.812786, 0.015976, 2.003325], [2.800479, 2.8e-05, 10.047343], [2.801616, 0.020446, 18.075847], [-0.017789, 2.816765, 2.005186], [2.1e-05, 2.800528, 10.047343], [0.008147, 2.819734, 18.086217], [2.805245, 5.613673, 6.035186], [2.800521, 5.600972, 14.06628], [5.597045, 2.813357, 6.035279], [5.600979, 2.800472, 14.06628], [5.623368, 2.858714, 22.138604], [1.142299, 1.664188, 24.073288], [1.138598, 1.664897, 32.007733], [1.138176, 1.663434, 40.271252], [3.932623, 1.085932, 24.391777], [3.939098, 1.135603, 32.858401], [3.938221, 1.137036, 41.128849], [4.187216, 1.31178, 0.020913], [1.801116, 4.552468, 23.80068], [1.661902, 4.465397, 32.007733], [1.6597, 4.465128, 40.27037], [4.492041, 3.913377, 24.575695], [4.462402, 3.936103, 32.858401], [4.459507, 3.937601, 41.130363], [4.31729, 4.185677, 0.017344], [0.490894, 0.067328, 26.255792], [0.519027, 0.13991, 34.49885], [0.508834, 0.138, 42.76135], [2.337154, 2.972021, 26.250316], [2.281473, 2.94041, 34.49885], [2.282794, 2.940144, 42.754908], [1.144181, 1.667429, 28.702437], [1.138598, 1.664897, 36.989967], [1.079086, 1.712404, 45.210994], [3.945166, 1.131357, 27.845078], [3.939098, 1.135603, 36.139298], [3.904421, 1.099978, 44.445003], [1.667806, 4.459362, 28.744557], [1.661902, 4.465397, 36.989967], [1.707353, 4.512176, 45.21543], [4.485356, 3.921046, 27.906287], [4.462402, 3.936103, 36.139298], [4.488308, 3.903351, 44.457194], [5.337181, 5.605508, 22.037523], [5.083339, 5.466917, 30.371574], [5.081973, 5.46109, 38.630416], [5.189178, 5.524834, 46.886388], [3.326143, 2.651434, 30.370858], [3.319527, 2.66059, 38.630416], [3.217247, 2.6963, 46.847246], [0.067198, -0.036132, 24.205097], [0.0, 0.0, 32.433067], [-0.003588, -0.00018, 40.693822], [2.78366, 2.785842, 24.208225], [2.8005, 2.8005, 32.433067], [2.800438, 2.800518, 40.692256], [2.805778, 2.837289, -0.06642], [0.001319, -0.009018, 28.307686], [0.0, 0.0, 36.564633], [0.015652, -0.00751, 44.820807], [2.824179, 2.807338, 28.310758], [2.8005, 2.8005, 36.564633], [2.772468, 2.790646, 44.811915], [2.877882, 5.406197, 26.182724], [2.861946, 5.389377, 34.49885], [2.857352, 5.385173, 42.767456], [5.587996, 2.582095, 26.245486], [5.539554, 2.588877, 34.49885], [5.5353, 2.584022, 42.772444], [2.829901, 0.137347, 22.10035], [2.740652, 0.210102, 30.367847], [2.739054, 0.211623, 38.630416], [2.775174, 0.145786, 46.908616], [0.070378, 3.012028, 30.358602], [0.061446, 3.012123, 38.630416], [-0.005246, 2.942791, 46.913826]]}}, "run_times": ["r²SCAN relaxation of a strained layer in the DFT code, 4 runs (20 atoms): 22 to 54 s each on 16 vCPUs (AMD EPYC).", "r²SCAN bands and permittivity of a strained layer in the DFT code, 2 runs (20 atoms): 47 to 58 s each on 16 vCPUs (AMD EPYC).", "r²SCAN, HSE06, dielectric-dependent hybrid and spin–orbit levels of a strained layer in the DFT code, 2 runs (20 atoms): 85 to 162 s each on 16 vCPUs (AMD EPYC).", "r²SCAN relaxation of the superlattice (120 atoms): 254 s on 16 vCPUs (AMD EPYC)."]}